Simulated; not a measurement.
{"formula": "MgRuCuGa", "space_group": "F-43m", "property": "optical response and colour of a metal", "method": {"name": "r²SCAN", "program": "dft", "known_error": "In our tests on 21 metals, its reflectance near 633 nm missed the measured one by 4 percentage points in the median, but by 19 to 28 in copper, TiN and AuAl₂, and in an earlier test by 38 in VN."}, "notes": ["The spectrum is that of independent particles, without local fields or spin–orbit coupling. The free electrons' damping isn't calculated, but taken as 0.1 eV. The transitions between bands are smeared by 0.1 eV, and their lifetimes, which would smooth peaks and dips, are left out.", "A reflectance is a flat surface's at normal incidence, and the colour is that of its mirror reflection in daylight. They and ε are means over polarisations. The film is free-standing and has that mean ε, and the sunlight is AM1.5G. The sphere is far smaller than the wavelength, and a value for a range is a mean over photon energy.", "r²SCAN puts the filled d bands of Cu too high, so any transitions from them begin too low, in a true metal by some tenths of an eV.", "The lowest plasmon is taken as the first energy at which ε₁ rises through zero with an ε₂ under 2, or under 5 if that zero is sharp. The strongest peak of energy loss can lie far higher. Over 8 eV ε₁ often grazes zero, so the plasmon can be many eV wide, and another zero could have counted. Its energy hasn't been tested against measurement."], "values": {"unscreened_plasma_energy_of_free_electrons_eV": 5.81, "lowest_plasmon_eV": 17.55, "interband_onset_eV": null, "reflectance_percent": {"450 nm": 42, "550 nm": 49, "633 nm": 55, "650 nm": 57}, "permittivity_at_633_nm": {"ε1": -4.7, "ε2": 12}, "interband_ε2": {"0.5 eV": 37, "0.75 eV": 28, "1 eV": 26, "1.25 eV": 18, "1.5 eV": 15, "2 eV": 11, "3 eV": 9.6, "5 eV": 8.6}, "plasmonic_quality_−ε1/ε2_at_633_nm": 0.4, "colour_CIELAB": {"L*": 75, "a*": 2, "b*": 7, "C*": 8}, "sunlight_absorbed_by_an_opaque_piece_percent": 39, "daylight_through_a_10_nm_film_percent": 37, "absorption_of_a_small_sphere_in_water_um2_per_um3": {"400 to 700 nm": 23, "700 to 1350 nm": 6.2}, "mean_interband_ε2_from_800_to_2500_nm": 24}, "structure": {"cell": {"a": 6.039}, "sites": [["Mg", "4a", 0, 0, 0], ["Ru", "4c", 0.25, 0.25, 0.25], ["Cu", "4d", 0.75, 0.75, 0.75], ["Ga", "4b", 0.5, 0.5, 0.5]], "relaxed_in": "r²SCAN", "starting_structure": "a calculated one from the Open Quantum Materials Database"}, "ground_state": {"method": "r²SCAN", "program": "dft", "energy_above_hull_meV_per_atom": 102, "magnetic_order": "none"}, "notes_on_the_results": {"notes": ["The mean ε₁ first rises through zero at 2.66 eV, but with an ε₂ of 10 that is too damped to count as a plasmon. The lowest zero that is sharp, or has little loss, is the plasmon at 17.55 eV.", "Up to 8 eV, the mean ε₂ of the transitions between bands has local peaks of 8.7 at 5.0 eV and 11 at 6.5 eV. It is already over 1 at 0.3 eV, the lowest energy that is looked at, so no onset is given. A clear window, in which it stays under 1 just above the plasmon, is looked for only where the plasmon lies under 5 eV.", "The absorption of a small sphere of it in water has no strong, clear peak between 0.5 and 5 eV. The sphere's plasmon needs ε₁ near −3.5 and a small ε₂."]}, "run_times": {"this_property": ["r²SCAN single point with independent-particle optics (4 atoms, 10×10×10 k-mesh, 54 bands, k·p interpolation between the k-points): 33 s on 4 vCPUs (Intel Xeon)."]}}